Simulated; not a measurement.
{"formula": "Hf3N2", "space_group": "P-3m1", "property": "electric field gradients and quadrupole couplings", "method": {"name": "r²SCAN", "program": "dft", "known_error": "In our tests on 74 crystals, 83 quadrupole couplings of various elements lay typically 10% from the measured ones, and within 25% four times in five, though small ones can be far off."}, "notes": ["The gradients are for atoms at rest. Vzz is the tensor's principal value of largest size. A coupling is the size of eQVzz/h, for the isotope's tabulated quadrupole moment Q (Stone, IAEA, INDC(NDS)-0833, 2021). A site's number counts its element's sites in the structure's order.", "Spin–orbit coupling is left out, which can move the gradients at and beside Hf. In our tests it moved some heavy elements' by next to nothing, and Bi's in Bi₂Se₃ by over half."], "caution": "Some of these results are doubtful; see the notes after them.", "structure": {"cell": {"a": 3.17, "c": 7.94}, "sites": [["Hf", "1a", 0, 0, 0], ["Hf", "2d", "1/3", "2/3", 0.3378], ["N", "2d", "1/3", "2/3", 0.8408]], "relaxed_in": "r²SCAN", "starting_structure": "a calculated one from the Alexandria database"}, "values": {"sites": {"Hf1": {"Vzz_1e21_V_per_m2": 1.17, "asymmetry": 0.0, "isotope": "177Hf", "quadrupole_coupling_size_MHz": 95.1, "highest_NQR_line_MHz": 20.4}, "Hf2": {"Vzz_1e21_V_per_m2": -10.9, "asymmetry": 0.0, "isotope": "177Hf", "quadrupole_coupling_size_MHz": 889, "highest_NQR_line_MHz": 191}, "N": {"Vzz_1e21_V_per_m2": -0.16, "asymmetry": 0.0, "Vzz_axis": "along c", "isotope": "14N", "quadrupole_coupling_size_MHz": 0.08, "highest_NQR_line_MHz": 0.06}}}, "ground_state": {"method": "r²SCAN", "program": "dft", "energy_above_hull_meV_per_atom": 98, "magnetic_order": "none"}, "notes_on_the_results": {"notes": ["By Löwdin's projections, N's p orbital along the axis of Vzz holds 1.41 electrons, and the two across it 1.42 each on average. These counts move charge from anions to cations, so they compare only between sites with like neighbours, and to about 0.03 electron. In our tests an imbalance of under 0.2 electron followed the gradient poorly.", "At Hf1 and Hf2, a coarser mesh of k-points may change the gradient by up to a quarter, or by 0.04 × 10²¹ V/m² where it is small.", "The remaining notes are on the crystal's structure and ground state.", "The crystal lies 98 meV per atom above another structure of this formula, one from the Materials Project in space group R-3m."]}, "run_times": {"this_property": ["r²SCAN single point with electric field gradients (5 atoms, 6,561 k-points): 12 s on 16 vCPUs (AMD EPYC).", "r²SCAN single point with electric field gradients (5 atoms, 3,087 k-points): 35 s on 4 vCPUs (Intel Xeon).", "r²SCAN single point (5 atoms, 1,701 k-points): 28 s on 4 vCPUs (Intel Xeon).", "Together these used 7.4 vCPU-minutes."]}}